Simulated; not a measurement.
{"formula": "AgInSe2", "space_group": "I-42d", "property": "point defect", "of": {"defect": "In on Ag's site"}, "method": {"name": "HSE06 supercell at one k-point, with the atoms held where r²SCAN+rVV10 left them after a search in PBEsol, and corrected for its size", "program": "VASP 6.6.1, with our DFT code for the band gap and the permittivities, and pydefect 0.10.1 for the correction", "known_error": "This sort of defect wasn't checked systematically, but donors' levels deeper than 0.1 eV were 0.3 eV from measured ones on average, and anion vacancies' 0.5 eV."}, "notes": ["Charges from +2 to 0 were calculated, in a supercell of 48 atoms whose images lie 11.3 Å apart. There, at one mean-value k-point, away from Γ, VASP relaxed eight defect structures with PBEsol, and then, with r²SCAN+rVV10, the best at each charge that the defect held. A relaxation stops, often at its first step in the second functional, once it is predicted to gain under 4 meV more in the first or 8 meV in the second, and that gain is counted. One that runs out of steps may have up to 50 meV left. The size correction (after Kumagai and Oba) uses a static permittivity of 10.5 to 11.1 by axis, from our DFT code's perturbation theory with r²SCAN. That functional gives this crystal a direct gap of only 0.41 eV, so the permittivity is a rough one, from a coarse k-mesh that avoids the points of high symmetry.", "A shallow level's depth isn't the hybrid's own, since the model takes its mass and permittivity from the study in r²SCAN.", "The remaining notes are on the crystal's structure and ground state.", "r²SCAN+rVV10 puts Cu's and Ag's filled d levels too high, so such a compound's gap is typically 0.6 to 1.1 eV too narrow, and can close."], "caution": "Some of these results are doubtful; see the notes after them.", "structure": {"cell": {"a": 6.117, "c": 11.803}, "sites": [["Ag", "4a", 0, 0, 0], ["In", "4b", 0, 0, 0.5], ["Se", "8d", 0.2555, 0.25, 0.125]], "relaxed_in": "r²SCAN+rVV10", "starting_structure": "a measured one from the Crystallography Open Database"}, "values": {"host_band_gap_eV": 0.93, "stable_charges": [2, 1, 0], "further_charges_may_be_stable": true, "transition_levels": [{"charges": "+2/+1", "above_valence_band_eV": 0.89, "below_conduction_band_eV": 0.04, "kind": "shallow donor"}, {"charges": "+1/0", "above_valence_band_eV": 0.92, "below_conduction_band_eV": 0.01, "kind": "shallow donor"}]}, "ground_state": {"method": "r²SCAN+rVV10", "program": "our DFT code", "energy_above_hull_meV_per_atom": 0, "magnetic_order": "none"}, "notes_on_the_results": {"notes": ["VASP then ran HSE06 on two of the defect's structures and on the perfect cell, with the atoms held. Those are the states that were stable in r²SCAN or might become so, and the hybrid hasn't tested any other charge. The valence-band top is the perfect cell's highest level, moved by r²SCAN's step from its k-point to the true top, and the gap of 0.9 eV is HSE06's by our DFT code.", "As the Fermi level rises through the gap, the defect's charge goes from +2 to +1, then 0. (+2/+1) is shallow: no deeper state of its electron was found, and a hydrogen-like model with a calculated band mass of 0.09 free-electron masses binds it by roughly 0.043 eV. (+1/0) is shallow: no deeper state of its electron was found, and a hydrogen-like model with a calculated band mass of 0.09 free-electron masses binds it by roughly 0.011 eV. No negative state was found to be stable in the gap.", "Counting from the valence-band top, the study from r²SCAN+rVV10's energies, in the same gap, has (+2/+1) shallow, about 0.043 eV from the conduction-band bottom by a hydrogen-like model; (+1/0) shallow, about 0.011 eV from the conduction-band bottom by a hydrogen-like model.", "At a charge of +2, it has 4 Se at 2.61 Å, where Ag had 4 Se at 2.64 Å.", "No run was made at a negative charge, since the search stops where PBEsol shows no level of the defect's own for more electrons, so such a state isn't ruled out.", "Places off the site weren't searched at a charge of +2, and so small an ion may lie lower at one. Only the nearest neighbours are listed, so longer bonds may be left out."]}, "run_times": {"this_property": ["Our DFT code, r²SCAN single point, 2 runs (8 atoms): 8 s (75 k-points) and 14 s (200 k-points) on 4 vCPUs.", "Our DFT code, r²SCAN single point with band energies, 3 runs (8 atoms, 5×5×5 k-mesh): from 10 s (bands at 3 k-points) to 20 s (bands at 70 k-points) on 4 vCPUs (AMD EPYC), summing to 40 s.", "Our DFT code, HSE06 single point, 2 runs (8 atoms, 75 k-points): 35 to 37 s each on 16 vCPUs (AMD EPYC).", "Our DFT code, r²SCAN DFPT permittivity and Born charges with their ground state (8 atoms, 75 k-points): 2.3 min on 16 vCPUs (AMD EPYC).", "Our DFT code, r²SCAN DFPT Γ-point phonons with their ground state (8 atoms, 75 k-points): 11 min on 16 vCPUs (AMD EPYC).", "pydefect, finite-size charge corrections, 8 runs: 2 to 3 s each on 4 vCPUs, summing to 18 s.", "Its runs, timed or not, include those on the perfect crystal, and the semilocal search for the defect's structures."]}}